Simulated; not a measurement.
{"formula": "C8H10N4NiO6", "space_group": "P2_1/c", "property": "relaxed structure and formation energy", "method": {"name": "r²SCAN+rVV10", "program": "dft", "known_error": "On molecular and organic crystals with hydrogen in our tests, none with a Hubbard U, it put 14 formation energies 0.1 eV per atom below their measured enthalpies, and made volumes 5% too small, on average. Its competing phases and elements may have used any of our builds. Put on one zero, their energies agreed within 0.13 meV per atom in nine of ten, but about one magnetic run in fifty ended in another state."}, "notes": ["The hull is built from a list of measured and predicted phases of these elements, in the same method. Most of those were relaxed by a learned potential and then loosely by DFT, which in a few left the potential's cell as it was.", "In our tests the cohesive energies of 22 transition metals missed by 0.4 eV per atom on average, and a compound carries its elements' errors in proportion.", "The formation energy leaves out zero-point energy, which matters with so much hydrogen, and in our tests those of compounds rich in N–H bonds lay 0.06 to 0.19 eV per atom below their measured enthalpies.", "The cohesive energy is relative to free atoms, and not to free molecules.", "An organic compound can lie far above the hull and still keep, since its bonds change only over high barriers.", "The groups are judged by their atoms' distances, and leave out bonds to metals.", "A label such as C1 counts that element's sites, in the structure's order.", "The formation energy is relative to ferromagnetic fcc Ni, graphite, O₂ molecules, N₂ molecules and H₂ molecules.", "Our list of phases has no other structure of this formula, so none was compared.", "Without a U, the gap in r²SCAN+rVV10 of a compound with moments on an open d shell can be several times too narrow.", "r²SCAN+rVV10 can choose the wrong magnetic order, or give one to a crystal that really has none."], "caution": "Some of these results are doubtful; see the notes after them.", "structure": {"cell": {"a": 6.392, "b": 12.253, "c": 6.97, "beta": 97.65}, "sites": [["Ni", "2a", 0, 0, 0], ["C", "4e", 0.0272, 0.2314, 0.982], ["C", "4e", 0.1849, 0.7039, 0.6139], ["C", "4e", 0.3518, 0.7358, 0.2029], ["C", "4e", 0.4346, 0.5898, 0.7096], ["O", "4e", 0.0875, 0.1703, 0.5014], ["O", "4e", 0.1049, 0.5134, 0.2294], ["O", "4e", 0.143, 0.1514, 0.0432], ["N", "4e", 0.2405, 0.5951, 0.6198], ["N", "4e", 0.4935, 0.1908, 0.7384], ["H", "4e", 0.027, 0.5715, 0.1512], ["H", "4e", 0.0799, 0.0545, 0.6565], ["H", "4e", 0.3696, 0.6498, 0.2304], ["H", "4e", 0.3493, 0.2067, 0.6602], ["H", "4e", 0.4695, 0.0178, 0.7637]], "relaxed_in": "r²SCAN+rVV10", "before_relaxation": {"source": "a measured one from the Crystallography Open Database", "space_group": "P2_1/c", "cell": {"a": 6.612, "b": 12.267, "c": 7.239, "beta": 101.06}, "sites": [["Ni", "2a", 0, 0, 0], ["C", "4e", 0.025, 0.2319, 0.9889], ["C", "4e", 0.1866, 0.7055, 0.607], ["C", "4e", 0.3498, 0.7332, 0.1929], ["C", "4e", 0.437, 0.5954, 0.7052], ["O", "4e", 0.084, 0.1707, 0.509], ["O", "4e", 0.09, 0.51, 0.2384], ["O", "4e", 0.1396, 0.1517, 0.048], ["N", "4e", 0.2437, 0.5973, 0.6157], ["N", "4e", 0.4954, 0.1958, 0.7464], ["H", "4e", 0.0356, 0.5632, 0.1764], ["H", "4e", 0.0746, 0.0483, 0.6759], ["H", "4e", 0.3537, 0.6578, 0.207], ["H", "4e", 0.374, 0.2125, 0.6868], ["H", "4e", 0.4843, 0.0325, 0.7688]]}}, "values": {"formation_energy_eV_per_atom": -0.564, "energy_above_hull_meV_per_atom": 123, "cohesive_energy_eV_per_atom": 4.92, "band_gap_eV": 3.36, "gap_is_direct": true, "least_direct_gap_eV": 3.36, "density_g_per_cm3": 1.95, "volume_Å3_per_atom": 9.33, "magnetic_order": "antiferromagnetic", "kind_of_order_is_decided_in_this_method": false, "net_moment_μB_per_formula_unit": 0.0, "covalent_groups_of_non_metals_per_formula_unit": {"C4H3N2O2": 2, "H2O": 2}, "dimensions_of_bonding": 0, "is_polar": false, "nearest_neighbours_Å": {"O–H": 0.98, "N–H": 1.02, "C–H": 1.07, "C–O": 1.27, "C–N": 1.31, "C–C": 1.37, "Ni–N": 2.02}, "neighbours": {"Ni": "2 N at 2.02 Å and 4 O (2 at 2.07 and 2 at 2.09 Å) [NiN₂O₄ octahedron, angles 81 to 99°]", "C1": "2 O at 1.27 Å (123° apart) and 1 C at 1.47 Å", "C2": "2 C at 1.37 and 1.47 Å and 1 N at 1.38 Å", "C3": "1 H at 1.07 Å, 1 N at 1.36 Å and 1 C at 1.37 Å (N–C–C 106°)", "C4": "1 H at 1.08 Å and 2 N at 1.31 and 1.35 Å (N–C–N 110°)", "O1": "1 C at 1.27 Å", "O2": "2 H at 0.98 and 0.99 Å (107° apart) and 1 Ni at 2.09 Å", "O3": "1 C at 1.27 Å and 1 Ni at 2.07 Å (C–O–Ni 115°)", "N1": "2 C at 1.31 and 1.38 Å (107° apart) and 1 Ni at 2.02 Å", "N2": "1 H at 1.02 Å and 2 C at 1.35 and 1.36 Å (C–N–C 108°)", "H1": "1 O at 0.99 Å, facing 1 O at 1.71 Å (O–H···O 174°)", "H2": "1 O at 0.98 Å, facing 1 O at 1.79 Å (O–H···O 167°)", "H3 and H5": "1 C at 1.07 to 1.08 Å", "H4": "1 N at 1.02 Å, facing 1 O at 1.93 Å (N–H···O 155°)"}, "lowest_mixture_of_other_formulas": [{"formula": "NH4CH2O2N", "space_group": "Ibam", "share_of_atoms": 0.569, "formation_energy_eV_per_atom": -0.731, "structure_is_from": "the Materials Project"}, {"formula": "NiCO3", "space_group": "R-3c", "share_of_atoms": 0.172, "formation_energy_eV_per_atom": -1.456, "structure_is_from": "the Materials Project"}, {"formula": "C", "share_of_atoms": 0.172}, {"formula": "C3H6N6", "space_group": "P2_1/c", "share_of_atoms": 0.086, "formation_energy_eV_per_atom": -0.23}], "energy_above_that_mixture_meV_per_atom": 123}, "measured": ["Measured at 298 K: a = 6.612 Å, b = 12.267 Å, c = 7.239 Å and β = 101.06° (Zheng et al., Acta Crystallographica E, 2011; COD 2230702). The relaxed volume is 6.1% smaller. In the measured cell, the relaxed fractional coordinates put every atom but H within 0.14 Å of its measured place, and every H within 0.24 Å. A measured place of H is often rough, above all where it was found with X-rays, which hardly see H and put it too near the atom that it is bonded to."], "notes_on_the_results": {"notes": ["DFT reaches this structure both by itself and after a learned potential has taken the relaxation's first steps. No distortion of lower symmetry was looked for, except any that an order of spins or orbitals brings, so the crystal may be unstable against one.", "The lowest orders that were compared lie within 1 meV per magnetic atom of each other, so in this method the crystal would order only below about 10 K, if at all, unless other pairs of spins couple more strongly.", "Its volume ends 6% smaller than in the measured structure from which it began. The calculation leaves out thermal and zero-point expansion.", "The strongest bonds, judged by their lengths, form separate NiC₈O₆N₄H₁₀ groups, and the shortest contact between those is O–H at 1.71 Å. Between atoms other than H it is O–O at 2.70 Å.", "The magnetic order is undecided, since the lowest states are too close to rank with confidence.", "The gap depends on the order: in r²SCAN+rVV10 and on the same k-points, another state, with a net moment of 2.0 μB per formula unit, has a gap that is 0.10 eV narrower.", "The band gap is direct, at Γ. The conduction bands are as low at the zone-boundary point k = (0, 0.5, 0), to within 0.01 eV. Here k is in the reciprocal axes of the conventional cell."]}, "run_times": {"relaxation_and_ground_state": ["The learned potential PET-OMat, first guess at the structure, which DFT may not use (58 atoms): 15 s on 4 vCPUs (Intel Xeon).", "r²SCAN+rVV10 single point, 14 runs: from 7 s (58 atoms, 12 k-points, light settings) to 42 s (116 atoms, 6 k-points, spin-polarised, light settings) on 16 vCPUs, summing to 4.7 min.", "r²SCAN+rVV10 relaxation, 6 runs (58 atoms, spin-polarised): from 19 s (18 k-points, 2 steps) to 97 s (18 k-points, 11 steps) on 16 vCPUs (Intel Xeon), summing to 5.0 min.", "r²SCAN+rVV10 single point with band energies, 2 runs (58 atoms, 72 k-points, spin-polarised): 75 s (bands at 109 k-points) and 2.2 min (bands at 44 k-points) on 16 vCPUs.", "Together these used 3.5 vCPU-hours."]}}